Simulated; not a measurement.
{"formula": "Cs2AgU3S8", "space_group": "Cm", "property": "Bader charges", "method": {"name": "r²SCAN+rVV10, with Bader's analysis of the density", "program": "our DFT code", "known_error": "In our tests on over 100 crystals, our DFT code's and VASP's mean charges of an element differed by 0.01 e in the median, and by about 0.3 e at most, in perchlorates, where our DFT code's match a calculation with all the electrons."}, "notes": ["Sites are numbered by element in the order of the structure's list, and are given only where an element's atoms differ by 0.05 e or more.", "A Bader charge is not an oxidation state: in a salt it's usually smaller, and in an alloy it also counts how the atoms share the space.", "Our own script averages the atoms' charges, and gives any maximum of the density on a bond between two like atoms of a non-metal or metalloid to those atoms.", "Electrons between the atoms, as in an electride, count as an atom's unless the density has a maximum there.", "The values leave out spin–orbit coupling.", "The remaining notes are on the crystal's structure and ground state.", "A partly filled 5f shell has several states in r²SCAN, and a calculation can end in one that is up to 0.1 eV per atom above the lowest, with another gap and another ranking of the magnetic orders. An order of the 5f electrons can distort a crystal far more here than it really does: in our tests it strained a cubic one by 3.5%.", "The ground state's moments on uranium are the spins alone, without the orbital moments that spin–orbit coupling brings. The real moments on uranium, and their order, may be quite different, or they may vanish.", "r²SCAN puts the filled 5f levels of uranium too high and the empty ones too low, which can close a gap, and then makes its magnetic order unreliable.", "r²SCAN+rVV10 can give a metal moments that are too large, or that the real one lacks, and can choose the wrong order."], "caution": "The crystal's structure or ground state is in some doubt; see the notes after the results.", "values": {"mean_charges_e": {"Cs": 0.84, "Ag": 0.49, "U": 2.14, "S": -1.07}, "charges_of_unlike_sites_e": {"S1": -1.14, "S2": -1.07, "S3": -0.98, "S4": -1.09, "S5": -1.07, "S6": -1.08}, "mean_basin_volumes_Å3": {"Cs": 39.0, "Ag": 20.3, "U": 19.2, "S": 31.9}}, "structure": {"cell": {"a": 13.992, "b": 7.87, "c": 8.469, "beta": 105.36}, "sites": [["Cs", "2a", 0, 0, 0], ["Cs", "2a", 0.3381, 0, 0.0135], ["Ag", "2a", 0.4559, 0, 0.5347], ["U", "2a", 0.9188, 0, 0.4933], ["U", "4b", 0.1712, 0.252, 0.5014], ["S", "2a", 0.1165, 0, 0.6782], ["S", "2a", 0.2105, 0, 0.3235], ["S", "2a", 0.6408, 0, 0.6937], ["S", "2a", 0.723, 0, 0.3199], ["S", "4b", 0.3621, 0.2534, 0.6675], ["S", "4b", 0.482, 0.2554, 0.3264]], "relaxed_in": "r²SCAN+rVV10", "starting_structure": "a calculated one from the Alexandria database"}, "ground_state": {"method": "r²SCAN+rVV10", "program": "our DFT code", "energy_above_hull_meV_per_atom": 61, "magnetic_order": "ferromagnetic", "kind_of_order_is_decided_in_this_method": false}, "notes_on_the_results": {"notes": ["The basins leave out 8% of the cell, where the density is under 0.001 electrons per bohr³.", "The remaining notes are on the crystal's structure and ground state.", "The crystal's relaxation moved far from the starting structure.", "The crystal's relaxation began in space group R3m with 14 atoms in the primitive cell, and didn't keep that symmetry.", "The magnetic order is undecided, since an order that lay near or below parallel spins in rougher runs has no final run on this structure.", "The ground state's bands, in r²SCAN+rVV10, touch or overlap only slightly, and that functional can close a real gap.", "Spin–orbit coupling takes the ground state's density of states at the Fermi level from 0.11 to 0.15 per eV per atom."]}, "run_times": {"this_property": ["Our DFT code, r²SCAN+rVV10 single point with Bader charges (14 atoms, 240 k-points, spin-polarised): 7.4 min on 16 vCPUs (Intel Xeon)."]}}